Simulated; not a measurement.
{"material": "AlN with Be on 8.33% of the cation sites and Si on 8.33% of the cation sites, stress-free", "wanted": "its permittivity, stiffness and piezoelectric constants", "series": ["AlN with 4 X on cation sites and 4 Si on cation sites, in a cell of 48 formula units, stress-free: the element X changes", "AlN with 4 Be on cation sites and 4 X on cation sites, in a cell of 48 formula units, stress-free: the element X changes", "AlN with n Be on cation sites and n Si on cation sites, in a cell of 48 formula units, stress-free: the number n changes"], "method": "Plane-wave PAW DFT in our DFT code, at 0 K, in a neutral periodic cell of 48 formula units, Al40Be4Si4N48, with a smooth cutoff centred at 570 eV (510 in HSE06). Structures were searched with the learned potential PET-MAD, and relaxed on the forces of r²SCAN+rVV10. The cations are in one fixed quasi-random arrangement. The cell's a and c are relaxed, and it keeps its hexagonal shape. Values in r²SCAN, PBEsol, LDA and HSE06 are each relaxed again in that functional, on its own lattice. Gaps are between the last filled and the first empty level on four k-points that include Γ, after a search for lower electronic states. Optical permittivities and Born charges are by perturbation theory, on k-points that our DFT code refines. The ions' harmonic response, the stiffness and the Berry phases are by finite differences on the k-point (¼, ¼, ¼), and in HSE06 on those four points.", "definitions": "Permittivities are relative and at fixed strain, stiffnesses are at fixed field, and piezoelectric constants are the proper ones. All are those of one domain, with no part from moving walls, hopping defects or a change of phase. Axis 3 is c, from a cation to the anion that it bonds along c, and the tensors are averaged about it. d33f = e33/C33 and e31f = e31 − e33·C13/C33 are a clamped film's, kt² = e33²/(e33² + ε₀·ε33·C33), and the sound speed is the longitudinal one at open circuit. The effective polar frequency is that at which one vibration with all the Born charges' strength would give the ions' part of the permittivity. The shifts are means along axis 3, for a field or a strain along it, and linearity is tested only there. Coordinations are Hoppe's effective ones.", "known_errors": ["Mean errors of r²SCAN+rVV10 against measurements at room temperature, with marks that were set beforehand: undoped wurtzites' stiffness, 5% on 15 values (mark 10%); undoped wurtzites' piezoelectric constants, 17% on 6 values (mark 20%); undoped wurtzites' static permittivity, 8% on 5 values (mark 15%); AlScN's stiffness, 5% on 14 values (mark 10%) and 8% on 6 changes with doping (mark 50%); AlScN's piezoelectric constants e, 10% on 11 values (mark 20%) and 22% on 2 changes with doping (mark 50%); AlScN's piezoelectric constants d, 13% on 7 values (mark 30%); d33 in wurtzite alloys other than AlScN, 57% on 4 values (mark 30%), which misses; their gain in d33, 37% on 6 changes with doping (mark 50%); AlN alloys' coupling, 36% on 7 values (mark 30%) and 65% on 2 changes with doping (mark 50%), which misses; AlN alloys' sound speed, 6% on 5 values (mark 7%) and 20% on 3 changes with doping (mark 50%); AlN alloys' static permittivity, 19% on 8 values (mark 20%); wurtzites' optical permittivity, 12% on 11 values (mark 10%) and 37% on 5 changes with doping (mark 50%), which misses.", "For AlN and its alloys alone, the sizes were off by these amounts: static permittivity −35 to +15% (9 values); constants e −13 to +24% (14 values); constants d −22 to +28% (9 values); coupling −4 to +94% (7 values); stiffness −16 to +14% (19 values); optical permittivity −6 to −3% (3 values).", "Most alloys' measured values are films' or resonators', and laboratories differ by up to about half, so that error may not all be the method's. Strained films, GaN's piezoelectric constants and hosts other than AlN, GaN and ZnO weren't checked against measurements.", "Against denser k-meshes, in three alloys, the semilocal permittivities, stiffnesses and e33 moved by 0.2% at most, and the shears' e by under 2%.", "In 8 polar cells VASP, along our DFT code's patterns of shifts, differed on average by 12.6% in the ions' part of ε33, 1.2% in e33 and 0.3% in C33.", "In 12 nitride alloys, the standard deviation between two or three quasi-random arrangements was 0 to 8% in e33, 1 to 12% in d33f and 0 to 5% in ε33."], "phases": {"wurtzite": {"static_permittivity_33": {"r²SCAN+rVV10": 9.72, "r²SCAN": 9.76, "PBEsol": 10.37, "LDA": 10.08, "HSE06": 9.72}, "static_permittivity_11": {"r²SCAN+rVV10": 8.15, "r²SCAN": 8.18, "PBEsol": 8.64, "LDA": 8.43, "HSE06": 8.12}, "optical_permittivity_33": {"r²SCAN+rVV10": 4.45, "r²SCAN": 4.43, "PBEsol": 4.85, "LDA": 4.75, "HSE06": 4.37}, "optical_permittivity_11": {"r²SCAN+rVV10": 4.24, "r²SCAN": 4.22, "PBEsol": 4.6, "LDA": 4.5, "HSE06": 4.17}, "e33_C_per_m2": {"r²SCAN+rVV10": 1.42, "r²SCAN": 1.36, "PBEsol": 1.52, "LDA": 1.6, "HSE06": 1.44}, "e31_C_per_m2": {"r²SCAN+rVV10": -0.55, "r²SCAN": -0.53, "PBEsol": -0.6, "LDA": -0.63, "HSE06": -0.56}, "e15_C_per_m2": {"r²SCAN+rVV10": -0.26, "r²SCAN": -0.24, "PBEsol": -0.3, "LDA": -0.32, "HSE06": -0.26}, "d33_pm_per_V": {"r²SCAN+rVV10": 4.8, "r²SCAN": 4.6, "PBEsol": 5.8, "LDA": 5.8, "HSE06": 5.0}, "d31_pm_per_V": {"r²SCAN+rVV10": -1.9, "r²SCAN": -1.9, "PBEsol": -2.4, "LDA": -2.4, "HSE06": -2.0}, "d15_pm_per_V": {"r²SCAN+rVV10": -2.1, "r²SCAN": -1.9, "PBEsol": -2.6, "LDA": -2.7, "HSE06": -2.1}, "d33f_pm_per_V": {"r²SCAN+rVV10": 3.75, "r²SCAN": 3.61, "PBEsol": 4.36, "LDA": 4.37, "HSE06": 3.85}, "e31f_C_per_m2": {"r²SCAN+rVV10": -0.95, "r²SCAN": -0.91, "PBEsol": -1.07, "LDA": -1.13, "HSE06": -0.98}, "thickness_coupling_kt2_percent": {"r²SCAN+rVV10": 5.8, "r²SCAN": 5.4, "PBEsol": 6.8, "LDA": 7.3, "HSE06": 6.0}, "C33_GPa": {"r²SCAN+rVV10": 378, "r²SCAN": 377, "PBEsol": 349, "LDA": 365, "HSE06": 374}, "C11_GPa": {"r²SCAN+rVV10": 412, "r²SCAN": 410, "PBEsol": 382, "LDA": 400, "HSE06": 410}, "C12_GPa": {"r²SCAN+rVV10": 138, "r²SCAN": 136, "PBEsol": 134, "LDA": 142, "HSE06": 139}, "C13_GPa": {"r²SCAN+rVV10": 107, "r²SCAN": 104, "PBEsol": 106, "LDA": 112, "HSE06": 109}, "C44_GPa": {"r²SCAN+rVV10": 124, "r²SCAN": 125, "PBEsol": 113, "LDA": 118, "HSE06": 125}, "sound_speed_along_c_km_per_s": {"r²SCAN+rVV10": 11.08, "r²SCAN": 11.06, "PBEsol": 10.74, "LDA": 10.89, "HSE06": 11.03}, "gap_eV": {"r²SCAN+rVV10": 4.51, "r²SCAN": 4.52, "PBEsol": 3.78, "LDA": 4.01, "HSE06": 5.28}, "lattice_constants_A": {"r²SCAN+rVV10": [3.071, 4.922], "r²SCAN": [3.075, 4.929], "PBEsol": [3.079, 4.93], "LDA": [3.056, 4.891], "HSE06": [3.072, 4.917]}, "what_explains_them_in_r²SCAN+rVV10": {"c_over_a": 1.603, "mean_u": 0.3818, "least_and_most_buckling_of_a_column_A": [0.52, 0.66], "volume_per_cation_site_A3": 20.1, "density_g_per_cm3": 3.27, "by_element": {"Al": {"coordination": 3.9, "bond_A": 1.88, "bader_charge_e": 2.5, "born_charge_11_33_e": [2.54, 2.7], "shift_against_N_pm_per_MV_per_cm": 0.22, "shift_against_N_pm_per_percent_of_strain": 0.96}, "Be": {"coordination": 4.0, "bond_A": 1.814, "bader_charge_e": 1.73, "born_charge_11_33_e": [1.79, 1.88], "shift_against_N_pm_per_MV_per_cm": 0.27, "shift_against_N_pm_per_percent_of_strain": -0.22}, "Si": {"coordination": 4.0, "bond_A": 1.772, "bader_charge_e": 3.15, "born_charge_11_33_e": [3.09, 3.23], "shift_against_N_pm_per_MV_per_cm": 0.17, "shift_against_N_pm_per_percent_of_strain": 0.72}, "N": {"coordination": 3.9, "bond_A": 1.863, "bader_charge_e": -2.49, "born_charge_11_33_e": [-2.52, -2.68]}}, "effective_polar_frequency_11_33_per_cm": [668, 611], "ions'_part_of_the_permittivity_33": {"linear": 5.27, "between fields of ±1 MV/cm": 5.27}, "with_the_ions_clamped": {"e33_C_per_m2": -0.44, "C33_GPa": 488}, "ions'_part_of_e33_C_per_m2": {"linear": 1.86, "between strains of ±0.5%": 1.86}}}}, "changes": {"from": "AlN, stress-free", "the wurtzite phase's static permittivity along c": {"r²SCAN+rVV10": 0.57, "r²SCAN": 0.59, "PBEsol": 0.58, "LDA": 0.55, "HSE06": 0.57, "methods_agree_on_the_sign": "yes"}, "the wurtzite phase's e33, in C/m²": {"r²SCAN+rVV10": -0.09, "r²SCAN": -0.1, "PBEsol": -0.07, "LDA": -0.04, "HSE06": -0.09, "methods_agree_on_the_sign": "yes"}, "the wurtzite phase's d33 with its plane clamped, in pm/V": {"r²SCAN+rVV10": -0.17, "r²SCAN": -0.2, "PBEsol": -0.12, "LDA": -0.06, "HSE06": -0.17, "methods_agree_on_the_sign": "yes"}, "the wurtzite phase's thickness coupling kt², in %": {"r²SCAN+rVV10": -1.0, "r²SCAN": -1.0, "PBEsol": -0.8, "LDA": -0.6, "HSE06": -1.1, "methods_agree_on_the_sign": "yes"}, "the wurtzite phase's C33, in GPa": {"r²SCAN+rVV10": -6, "r²SCAN": -7, "PBEsol": -5, "LDA": -6, "HSE06": -7, "methods_agree_on_the_sign": "yes"}}, "r²SCAN+rVV10_structure_of_the_wurtzite_phase": {"cell_A": [[9.213, 0.0, 0.0], [0.0, 10.639, 0.0], [0.0, 0.0, 9.844]], "fractional_positions": {"Al": "0.9977 0.9984 0.9983; 0.1688 0.2498 0.9983; 0.0018 0.1665 0.2500; 0.1685 0.4159 0.2504; 0.0039 0.9990 0.5014; 0.1714 0.2452 0.5026; 0.0007 0.1662 0.7511; 0.1722 0.4194 0.7481; 0.9988 0.4992 0.9969; 0.1720 0.7496 0.9918; 0.9997 0.6668 0.2515; 0.1714 0.9186 0.2558; 0.0021 0.5022 0.5030; 0.1685 0.7529 0.5061; 0.0024 0.6679 0.7512; 0.1721 0.9155 0.7467; 0.3379 0.9996 0.9967; 0.5010 0.2488 0.9940; 0.3348 0.1637 0.2540; 0.4972 0.4161 0.2490; 0.4963 0.2472 0.5064; 0.3362 0.1668 0.7469; 0.3372 0.5031 0.9882; 0.4992 0.7516 0.9894; 0.5005 0.9206 0.2514; 0.4963 0.7549 0.5044; 0.4981 0.9167 0.7501; 0.8301 0.2473 0.9972; 0.6626 0.1659 0.2465; 0.6609 0.0007 0.4996; 0.8321 0.2467 0.5013; 0.6631 0.1667 0.7543; 0.8295 0.4158 0.7500; 0.6645 0.4985 0.9910; 0.8287 0.7535 0.9966; 0.8287 0.9203 0.2488; 0.6620 0.4992 0.5048; 0.8340 0.7533 0.5023; 0.6597 0.6638 0.7492; 0.8293 0.9186 0.7543", "Be": "0.3343 0.9996 0.5054; 0.5018 0.4157 0.7493; 0.3357 0.6679 0.7491; 0.6653 0.9998 0.0012", "Si": "0.3343 0.6626 0.2507; 0.3354 0.4993 0.5081; 0.8344 0.4168 0.2526; 0.6671 0.6654 0.2538", "N": "0.0007 0.9978 0.1920; 0.1682 0.2516 0.1918; 0.0007 0.1686 0.4401; 0.1770 0.4219 0.4437; 0.9997 0.9990 0.6925; 0.1663 0.2519 0.6918; 0.0000 0.1675 0.9438; 0.1674 0.4186 0.9414; 0.9914 0.4955 0.1956; 0.1787 0.7430 0.1940; 0.0007 0.6676 0.4404; 0.1726 0.9168 0.4441; 0.9988 0.4994 0.6915; 0.1724 0.7454 0.6937; 0.9987 0.6675 0.9465; 0.1672 0.9167 0.9410; 0.3340 0.9987 0.1882; 0.4981 0.2535 0.1893; 0.3343 0.1617 0.4431; 0.4897 0.4218 0.4408; 0.3346 0.0013 0.6862; 0.5008 0.2576 0.6946; 0.3327 0.1666 0.9396; 0.5002 0.4164 0.9371; 0.3331 0.5088 0.1896; 0.5007 0.7363 0.1967; 0.3339 0.6562 0.4327; 0.4939 0.9169 0.4402; 0.3381 0.5038 0.6823; 0.4943 0.7471 0.6910; 0.3352 0.6671 0.9328; 0.5065 0.9183 0.9434; 0.6653 0.0007 0.1870; 0.8322 0.2619 0.1943; 0.6647 0.1697 0.4381; 0.8329 0.4179 0.4316; 0.6653 0.0011 0.6889; 0.8332 0.2498 0.6907; 0.6670 0.1610 0.9454; 0.8329 0.4158 0.9417; 0.6753 0.5038 0.1975; 0.8219 0.7444 0.1948; 0.6652 0.6659 0.4318; 0.8326 0.9179 0.4399; 0.6626 0.4970 0.6909; 0.8308 0.7487 0.6920; 0.6662 0.6651 0.9416; 0.8277 0.9191 0.9453"}}, "run_times": ["one phase's search with PET-MAD, and its r²SCAN+rVV10 relaxations in our DFT code, 2 runs (96 atoms): 70 to 216 s each on 8 vCPUs (AMD EPYC, Intel Xeon).", "r²SCAN+rVV10 relaxations and responses to fields and strains, for 1 phase, in our DFT code (96 atoms): 1,175 s on 16 vCPUs (Intel Xeon).", "the phases relaxed again in r²SCAN, in our DFT code, with steps from PET-MAD (96 atoms): 42 s on 8 vCPUs (AMD EPYC).", "r²SCAN relaxations and responses to fields and strains, for 1 phase, in our DFT code (96 atoms): 961 s on 16 vCPUs (Intel Xeon).", "the phases relaxed again in PBEsol, in our DFT code, with steps from PET-MAD (96 atoms): 143 s on 8 vCPUs (Intel Xeon).", "PBEsol relaxations and responses to fields and strains, for 1 phase, in our DFT code (96 atoms): 286 s on 16 vCPUs (AMD EPYC).", "the phases relaxed again in LDA, in our DFT code, with steps from PET-MAD (96 atoms): 68 s on 8 vCPUs (Intel Xeon).", "LDA relaxations and responses to fields and strains, for 1 phase, in our DFT code (96 atoms): 497 s on 16 vCPUs (Intel Xeon Platinum 8375C).", "HSE06 relaxations and responses to fields and strains, for 1 phase, in our DFT code (96 atoms): 104 s on one H100."]}